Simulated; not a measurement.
{"formula": "ZnAl2Se4", "space_group": "I-4", "property": "surface energy and band edges", "of": {"face": "(0 0 1)", "terminations": ["half a plane of Al, with 2 Se at 1.30 Å beneath it as cut", "half a plane of Al, with 2 Se at 1.30 Å beneath it as cut"]}, "method": {"name": "r²SCAN on a slab, with HSE06 for the band edges that are marked so", "program": "dft", "known_error": "In our tests on ten faces, ionisation energies were on average 0.4 eV off in HSE06 and 0.8 in r²SCAN, and up to 1.1 and 1.7 too low (MgO), and seven faces' affinities 0.3 and 0.4 eV off on average, and up to 0.9 and 1.2; the surface energy is untested."}, "notes": ["The band edges are the crystal's own, and leave out the face's states in the gap, which either side may hold.", "The cut leaves half of one plane on each side, and a face that ends in a whole plane can have very different values.", "The cut breaks 6.4 Al–Se (2.40 Å) bonds per nm², for the two new faces together.", "The slab's two sides end in the same planes, but their atoms may lie differently, so its energy and stress are their means, and any pair of numbers has one for each.", "The slab is bare and stoichiometric. A learned potential (PET-OMat) chose its cut and starting positions, from which r²SCAN relaxed it, with its middle held. A reconstruction may have been missed.", "The remaining notes are on the crystal's structure and ground state.", "The gap in r²SCAN is typically 20 to 30% too narrow, by our tests."], "caution": "Some of these results are doubtful; see the notes after them.", "values": {"mean_surface_energy_J_per_m2": 0.78, "ionisation_energy_eV": [7.47, 7.47], "electron_affinity_eV": [4.6, 4.6], "ionisation_energy_hse06_eV": [7.82, 7.82], "electron_affinity_hse06_eV": [4.51, 4.51], "filled_surface_states_above_valence_top_eV": 1.89, "empty_surface_states_below_conduction_bottom_eV": 0.19, "mean_tensile_surface_stress_averaged_over_directions_N_per_m": -0.4, "outer_atoms_move_out_from_slab_middle_A": [{"Al": -2.67}, {"Al": -2.66}]}, "structure": {"cell": {"a": 5.571, "c": 10.909}, "sites": [["Zn", "2a", 0, 0, 0], ["Al", "2b", 0, 0, 0.5], ["Al", "2c", 0, 0.5, 0.25], ["Se", "8g", 0.2385, 0.2511, 0.6313]], "relaxed_in": "r²SCAN", "starting_structure": "a measured one from the Crystallography Open Database", "slab": {"atoms": 56, "thickness_A": 21.8, "surface_cell": {"a": 7.88, "b": 7.88, "gamma": 90.0}}}, "ground_state": {"method": "r²SCAN", "program": "dft", "energy_above_hull_meV_per_atom": 0, "magnetic_order": "none"}, "notes_on_the_results": {"notes": ["Relaxing forms new Al–Se bonds of 2.45 Å in place of severed ones.", "It moves Al atoms by up to 2.7 Å, so the values are of a face that has rearranged, and may no longer end as it was cut.", "The slab has a gap of at most 0.8 eV, because its faces have states of their own or charge passes between them. Moments or a larger reconstruction could widen the gap and lower the energy.", "The remaining notes are on the crystal's structure and ground state.", "Only estimates put some other structures of this formula higher, so one may still be lower. They rest partly on a stored DFT result in the DFT code's r²SCAN+rVV10, shifted by a fit to the scale of the DFT code's r²SCAN, and partly on a structure that a learned potential relaxed, and DFT didn't."]}, "run_times": {"this_property": ["The learned potential PET-OMat, first guess at the structure, which DFT may not use (7 atoms): 9 s on 4 vCPUs (AMD EPYC).", "The learned potential PET-OMat, screening and relaxations of candidate slabs, 4 runs (at most 128 atoms): from 32 s (1 face) to 3.1 min (13 faces) on 16 vCPUs, summing to 6.0 min.", "r²SCAN single point, 22 runs: from 17 s (56 atoms, 2 k-points, cell with vacuum) to 2.6 min (42 atoms, 81 k-points, cell with vacuum) on 16 vCPUs (AMD EPYC), summing to 19 min.", "r²SCAN single point, 9 runs: from 19 s (14 atoms, 45 k-points) to 1.7 min (28 atoms, 6 k-points, cell with vacuum) on 4 vCPUs, summing to 7.0 min.", "r²SCAN relaxation in a fixed cell, 8 runs (cell with vacuum): from 31 s (28 atoms, 6 k-points, 5 steps) to 2.2 min (84 atoms, 6 k-points, 6 steps) on 16 vCPUs (AMD EPYC), summing to 9.9 min.", "r²SCAN single point with band energies, 4 runs (cell with vacuum): from 61 s (42 atoms, 8 k-points, bands at 18 k-points) to 3.4 min (84 atoms, 6 k-points, bands at 17 k-points) on 16 vCPUs (AMD EPYC), summing to 9.0 min.", "r²SCAN single point with band energies (7 atoms, 4×4×4 k-mesh, bands at 1 k-point): 19 s on 4 vCPUs (Intel Xeon).", "HSE06 single point with band energies (7 atoms, 4×4×4 k-mesh, bands at 2 k-points): 18 s on 16 vCPUs (AMD EPYC).", "HSE06 single point, 4 runs (cell with vacuum): from 12 min (56 atoms, 2 k-points) to 75 min (56 atoms, 4 k-points) on 16 vCPUs (AMD EPYC), summing to 2.2 h.", "Together these used 48 vCPU-hours.", "These runs were for 7 cuts of its faces together."]}}